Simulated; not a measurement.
{"material": "A free film of wurtzite (P6₃mc) GaN with (11-20) faces, 8 layers of cations thick, at its crystal's own lattice, bare", "series": ["A free film of wurtzite (P6₃mc) GaN with (11-20) faces, at its crystal's own lattice, bare. What changes is the thickness.", "A free film of a compound in the phase wurtzite (P6₃mc) with (11-20) faces, 8 layers of cations thick, at its crystal's own lattice, bare. What changes is the compound."], "method": "Plane-wave PAW DFT in VASP 6.6.1, with static nuclei and a 600 eV cutoff, on a neutral periodic film of Ga16N16 with 14 Å of vacuum and a dipole correction. It was cut from the crystal's r²SCAN+rVV10 structure (indexed on a cell of 3.185, 3.185 and 5.188 Å at 90.0°, 90.0° and 120.0°), with a face of 5.188 × 5.516 Å at 90.0°. Energies are on a 2×3 k-mesh that is shifted off Γ. Levels are on a 4×4 one with Γ, which can miss a band's edge, and so are HSE06's energies, as differences from r²SCAN+rVV10's. One-shot HSE06 is HSE06's energy and levels on r²SCAN+rVV10's orbitals, without self-consistency. There is no vibrational energy, substrate or electrode. The learned potential PET-MAD, with an electrostatic term of ours, relaxed 183 arrangements of a face on 1 cut between the layers of cations, with the inside held, and then 10 whole films. With its steps, r²SCAN+rVV10 relaxed 1 structure. No larger cell was searched, and no other phase unless the film fell into it. Every atom was free, with no symmetry. The other functionals' values are single points on that structure and on its crystal's. By our own marks, a film keeps its phase if at most a twentieth of its middle layers' bonds break, as few are new, and as vectors they lie within 0.28 Å of the crystal's on average. A bond that moves by over 1.2 Å counts as broken.", "known_errors": ["r²SCAN+rVV10's bare surface energies, as means over Wulff shapes, against 17 measured on oxides, nearly all by calorimetry on powders: 28% off on average (our mark is 25%), and 7 are too large in size; the changes between them are 79% off (mark 50%), and 37 of 49 go the right way. This missed our marks. The measurements disagree too: monoclinic ZrO2 has 3.45 J/m² by its heat of solution (Radha et al., 2009), and 1.93 by that of adsorbing water (Drazin and Castro, 2015).", "r²SCAN+rVV10's shifts of the outer atoms, against 18 from diffraction on TiO2, Al2O3, MgO and ZnO: 64% off on average (our mark is 40%), and 12 are too large in size; 16 of 18 have the right sign. This missed our marks.", "The crystals' ionisation energies in HSE06, one-shot or self-consistent, against 9 from photoemission on oxides and GaN: 7% off on average (our mark is 10%), and 3 are too large in size; the changes between them are 71% off (mark 50%), and 24 of 27 go the right way. This missed our marks.", "A search with twice the effort, from another seed, found a lower form, by over 0.02 J/m², in 0 of 40 bare films that keep their phase. The largest gain was 0.00 J/m², or 0% of their mean surface energy.", "The records give the forms so found, but a film with no such start may have missed as much.", "In PBEsol, Quantum ESPRESSO's energies for each area differ from VASP's by 1.1% on average, in 82 of our bare films.", "On average over the 22 of our bare GaN films that had both, one-shot HSE06 differs from self-consistent HSE06 by 0.2% in the energy for each area, +0.15 eV (+2.4%) in the ionisation energy and -0.00 eV (-0.1%) in the gap."], "thickness_at_the_crystal's_density_nm": 1.27, "r²SCAN+rVV10_phase": "Of the 48 bonds that its middle has as cut, it has broken 0, and it has made 0 new. As vectors they lie 0.05 Å from the crystal's. The coordination there is 4.0. So it keeps its phase.", "energies": {"about": "The film's energy over that of its crystal, for the area of its two faces, so it's their mean.", "surface_energy_J_per_m2": {"r²SCAN+rVV10": 2.191, "r²SCAN": 1.964, "PBEsol": 1.864, "LDA": 2.041, "one-shot HSE06": 1.874, "spread_as_percent_of_the_main_value": 15}, "the_compound's_usual_phase": "wurtzite (P6₃mc)", "the_film's_energy_over_that_phase's_crystal_meV_per_cation": {"r²SCAN+rVV10": 489.2, "r²SCAN": 438.4, "PBEsol": 416.2, "LDA": 455.8, "one-shot HSE06": 418.4}}, "r²SCAN+rVV10_stress": {"about": "The film's stress beyond its crystal's, as the mean of its two faces. It's positive where a face would shrink, and x is along the cell's first axis.", "surface_stress_N_per_m": {"xx": -0.81, "yy": -0.72, "xy": 0.0}}, "r²SCAN+rVV10_polarisation": {"cations'_mean_shift_against_the_anions_along_x_y_and_the_normal_A": {"in_the_crystal": [0.64, 0.0, 0.0], "in_the_film's_middle": [0.641, 0.0, 0.0]}, "about_that_shift": "The film's is the crystal's, plus the mean change in each middle cation's offset from the centre of the 5 anions that are its nearest in the unstrained crystal.", "that_shift_in_the_middle_along_the_crystal's_as_percent_of_it": 100}, "levels_eV": {"the_top's_vacuum_over_the_bottom's": {"r²SCAN+rVV10": 0.0, "r²SCAN": 0.0, "PBEsol": 0.0, "LDA": 0.0}, "about_the_edges": "Against the vacuum beside each face. The film's own edges are its last filled and first empty levels, wherever in the film they lie. The crystal's edges are those of the bulk, placed by the mean potential at the middle layers' cations, so they leave out surface states and confinement.", "the_film's_own_edges": {"r²SCAN+rVV10": {"top": {"ionisation_energy": 6.1, "electron_affinity": 3.95}, "bottom": {"ionisation_energy": 6.1, "electron_affinity": 3.95}, "gap": 2.15}, "one-shot HSE06": {"top": {"ionisation_energy": 6.66, "electron_affinity": 3.63}, "bottom": {"ionisation_energy": 6.66, "electron_affinity": 3.63}, "gap": 3.03}}, "the_crystal's_edges": {"r²SCAN+rVV10": {"top": {"ionisation_energy": 6.11, "electron_affinity": 3.83}, "bottom": {"ionisation_energy": 6.11, "electron_affinity": 3.83}, "gap": 2.28}, "one-shot HSE06": {"top": {"ionisation_energy": 6.66, "electron_affinity": 3.5}, "bottom": {"ionisation_energy": 6.66, "electron_affinity": 3.5}, "gap": 3.16}}}, "r²SCAN+rVV10_structure": {"about": "Coordinations are Hoppe's effective ones, with their weighted bond lengths. An anion's charge is Bader's, with its hydrogens'. A face's anions are those down to 1.2 Å under its outer layer of cations.", "space_group_within_0.05_A": "Pca2_1", "its_cut_leaves_two_like_faces": true, "the_crystal": {"coordination": 4.0, "bond_A": 1.949, "bader_charge_e": 1.62, "anions": ["2 N on 4 cations at 1.95 Å, -1.62 e"]}, "layers_of_cations_from_the_top": {"coordination": [3.0, 4.0, 4.0, 4.0, 4.0, 4.0, 4.0, 3.0], "bond_A": [1.869, 1.945, 1.954, 1.948, 1.948, 1.954, 1.945, 1.869], "bader_charge_e": [1.52, 1.62, 1.61, 1.62, 1.62, 1.61, 1.62, 1.52]}, "spacings_between_them_A": [1.336, 1.658, 1.571, 1.604, 1.571, 1.657, 1.335], "their_changes_from_the_crystal's_percent": [-16.1, 4.1, -1.4, 0.8, -1.3, 4.1, -16.1], "each_face's_anions_and_any_foreign_ones_inside": {"top": ["2 N on 3 cations at 1.87 Å, -1.53 e"], "bottom": ["2 N on 3 cations at 1.87 Å, -1.53 e"]}, "cell_A": [[5.188, 0.0, 0.0], [0.0, 5.516, 0.0], [0.0, 0.0, 25.2]], "fractional_positions": {"N": "0.3729 0.8306 0.7216; 0.8729 0.1696 0.7216; 0.3751 0.3337 0.6583; 0.8751 0.6666 0.6583; 0.3777 0.8317 0.5950; 0.8777 0.1685 0.5950; 0.3770 0.3333 0.5315; 0.8770 0.6669 0.5315; 0.3771 0.8333 0.4685; 0.8771 0.1670 0.4685; 0.3779 0.3317 0.4051; 0.8779 0.6685 0.4050; 0.3755 0.8337 0.3417; 0.8755 0.1666 0.3417; 0.3733 0.3307 0.2784; 0.8732 0.6697 0.2784", "Ga": "0.0231 0.8666 0.7130; 0.5231 0.1337 0.7130; 0.4992 0.6640 0.6600; 0.9992 0.3362 0.6599; 0.5009 0.1657 0.5942; 0.0009 0.8345 0.5942; 0.5005 0.6666 0.5318; 0.0005 0.3336 0.5318; 0.5005 0.1666 0.4682; 0.0005 0.8337 0.4682; 0.5010 0.6657 0.4058; 0.0010 0.3345 0.4058; 0.4996 0.1641 0.3401; 0.9996 0.8362 0.3401; 0.0235 0.3667 0.2871; 0.5235 0.6337 0.2871"}}, "run_times": ["a crystal's r²SCAN+rVV10 relaxation in VASP, with steps from PET-MAD (4 atoms): 391 s on 8 vCPUs (AMD EPYC).", "a search of the faces with the learned potential PET-MAD, 2 runs (32 atoms): 103 to 127 s each on 16 vCPUs (AMD EPYC, Intel Xeon).", "a film's r²SCAN+rVV10 relaxation in VASP, with steps from PET-MAD (32 atoms): 517 s on 16 vCPUs (AMD EPYC).", "a film's single points in VASP, in r²SCAN+rVV10, r²SCAN, PBEsol and the LDA, with Bader's charges by critic2 (32 atoms): 771 s on 16 vCPUs (AMD EPYC).", "a film's one-shot HSE06 single point in VASP, after one in r²SCAN+rVV10 (32 atoms): 1,137 s on 16 vCPUs (Intel Xeon).", "a crystal's single points in VASP, in r²SCAN+rVV10, r²SCAN, PBEsol and the LDA, with Bader's charges by critic2, 2 runs (4 atoms): 211 to 286 s each on 8 vCPUs (AMD EPYC).", "a crystal's one-shot HSE06 single point in VASP, after one in r²SCAN+rVV10, 2 runs (4 atoms): 320 to 599 s each on 8 vCPUs (AMD EPYC)."]}